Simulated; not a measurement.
{"formula": "Bi3GeS6", "space_group": "Cmc2_1", "property": "phonon spectrum", "method": {"name": "harmonic phonons by finite displacements in r²SCAN+rVV10", "program": "Our DFT code for the forces and phonopy 4.13 for the interpolation, with our own scripts for the force constants and sums", "known_error": "In our tests of r²SCAN, 11 of 136 crystals with a measured structure had an imaginary mode, and in 7 crystals whose lowest mode was at 20i to 73i cm⁻¹, VASP's lay within 9 cm⁻¹ of it."}, "notes": ["The force constants are from frozen waves at 6 distinct wavevectors, on a superlattice that is at least 13 Å across. The softest waves were calculated again with more k-points.", "The electrons are smeared by 0.15 eV, which weakens any anomaly that comes from the Fermi surface.", "The zone's boundary is listed only where a wave doubles the cell.", "In a metal an imaginary mode can depend on the functional: in our test on a compound without moments, one of about 70i cm⁻¹ in r²SCAN was a real 75 in PBEsol.", "The k-points can move a metal's low modes far: in our tests a denser mesh raised one by half in one metal, and made a large imaginary one real in another.", "The dispersion's lines are in the reciprocal axes of the conventional cell, and run from Γ up to the wave that doubles the primitive cell. A point with * is interpolated, which is least sure for the lowest branches, and can make a real mode imaginary.", "A negative frequency is an imaginary one.", "Wavevectors q are in the reciprocal axes of the conventional cell. After ≡ comes the shortest equivalent one.", "The vibrations are calculated without spin–orbit coupling, which can shift them with such heavy atoms."], "caution": "Some of these results are doubtful; see the notes after them.", "structure": {"cell": {"a": 11.039, "b": 13.769, "c": 6.585}, "sites": [["Bi", "4a", 0, 0.0979, 0], ["Bi", "8b", 0.1899, 0.4015, 0.0933], ["Ge", "4a", 0, 0.3005, 0.626], ["S", "4a", 0, 0.279, 0.2929], ["S", "4a", 0, 0.4538, 0.7447], ["S", "8b", 0.1603, 0.0275, 0.3008], ["S", "8b", 0.1632, 0.2348, 0.7847]], "relaxed_in": "r²SCAN+rVV10", "starting_structure": "a calculated one from the Alexandria database"}, "values": {"has_imaginary_modes": true, "most_imaginary_frequency_cm-1": -23, "most_imaginary_at": "q = (1/2, 1/2, 1/2)", "highest_frequency_cm-1": 368, "optical_frequencies_at_gamma_cm-1": [27, 27, 34, 37, 42, 43, 45, 47, 55, 58, 60, 63, 69, 71, 81, 84, 90, 95, 104, 109, 110, 112, 124, 126, 130, 135, 145, 145, 148, 155, 166, 169, 170, 170, 171, 173, 180, 194, 197, 197, 205, 205, 211, 218, 232, 240, 251, 270, 278, 290, 291, 323, 325, 327, 330, 363, 365], "frequencies_at_zone_boundary_cm-1": {"q = (1/2, 1/2, 1/2)": [-23, -23, 26, 26, 34, 34, 38, 38, 42, 42, 52, 52, 59, 59, 73, 73, 81, 81, 88, 88, 91, 91, 102, 102, 118, 118, 124, 124, 136, 136, 149, 149, 166, 166, 172, 172, 181, 181, 191, 191, 197, 197, 205, 205, 212, 212, 226, 226, 244, 244, 263, 263, 281, 281, 323, 323, 334, 334, 365, 365], "q = (0, 0, 1/2)": [-18, -18, 28, 28, 30, 30, 36, 36, 46, 46, 48, 48, 56, 56, 76, 76, 77, 77, 89, 89, 91, 91, 106, 106, 116, 116, 125, 125, 131, 131, 138, 138, 169, 169, 171, 171, 179, 179, 194, 194, 204, 204, 210, 210, 211, 211, 222, 222, 249, 249, 262, 262, 287, 287, 323, 323, 328, 328, 367, 367], "q = (1/2, 1/2, 0)": [-12, 2, 22, 26, 31, 36, 39, 42, 42, 45, 50, 51, 54, 59, 64, 65, 78, 79, 82, 88, 92, 102, 104, 113, 120, 123, 131, 133, 139, 143, 147, 153, 156, 163, 166, 170, 171, 174, 175, 177, 187, 188, 197, 198, 205, 209, 212, 227, 233, 253, 270, 278, 283, 290, 324, 324, 334, 338, 362, 363], "q = (1, 0, 0) ≡ (0, 1, 0)": [6, 23, 23, 26, 28, 29, 34, 39, 47, 48, 49, 54, 58, 66, 68, 73, 79, 81, 84, 88, 89, 102, 107, 116, 123, 130, 134, 140, 148, 149, 151, 160, 164, 164, 168, 169, 169, 175, 179, 183, 188, 193, 195, 203, 207, 213, 214, 216, 223, 242, 271, 272, 279, 288, 326, 333, 334, 342, 359, 360], "q = (1, 0, 1/2)": [14, 14, 32, 32, 33, 33, 36, 36, 49, 49, 51, 51, 63, 63, 79, 79, 79, 79, 88, 88, 93, 93, 103, 103, 120, 120, 140, 140, 141, 141, 157, 157, 162, 162, 174, 174, 186, 186, 192, 192, 195, 195, 203, 203, 215, 215, 220, 220, 247, 247, 260, 260, 278, 278, 328, 328, 337, 337, 363, 363]}, "dispersion_cm-1": {"(ζ, 0, 0)": {"ζ = 0": [0, 0, 0, 27, 27, 34, 37, 42, 43, 45, 47, 55, 58, 60, 63, 69, 71, 81, 84, 90, 95, 104, 109, 110, 112, 124, 126, 130, 135, 145, 145, 148, 155, 166, 169, 170, 170, 171, 173, 180, 194, 197, 197, 205, 205, 211, 218, 232, 240, 251, 270, 278, 290, 291, 323, 325, 327, 330, 363, 365], "ζ = 1/2*": [-8, 14, 18, 24, 27, 38, 40, 40, 42, 42, 51, 55, 58, 58, 61, 63, 75, 84, 84, 88, 91, 101, 106, 113, 120, 127, 129, 132, 136, 147, 150, 152, 153, 165, 166, 170, 170, 174, 175, 179, 186, 188, 199, 204, 205, 208, 209, 227, 231, 253, 268, 280, 282, 289, 324, 325, 333, 338, 362, 362], "ζ = 7/12*": [-10, 13, 20, 27, 27, 36, 40, 40, 42, 44, 54, 54, 58, 59, 63, 66, 75, 84, 84, 88, 89, 101, 107, 113, 122, 126, 129, 135, 137, 148, 150, 153, 154, 166, 167, 169, 170, 173, 177, 180, 185, 188, 197, 204, 206, 208, 209, 226, 228, 253, 268, 277, 282, 289, 324, 327, 333, 340, 361, 362], "ζ = 1": [6, 23, 23, 26, 28, 29, 34, 39, 47, 48, 49, 54, 58, 66, 68, 73, 79, 81, 84, 88, 89, 102, 107, 116, 123, 130, 134, 140, 148, 149, 151, 160, 164, 164, 168, 169, 169, 175, 179, 183, 188, 193, 195, 203, 207, 213, 214, 216, 223, 242, 271, 272, 279, 288, 326, 333, 334, 342, 359, 360]}, "(0, ζ, 0)": {"ζ = 0": [0, 0, 0, 27, 27, 34, 37, 42, 43, 45, 47, 55, 58, 60, 63, 69, 71, 81, 84, 90, 95, 104, 109, 110, 112, 124, 126, 130, 135, 145, 145, 148, 155, 166, 169, 170, 170, 171, 173, 180, 194, 197, 197, 205, 205, 211, 218, 232, 240, 251, 270, 278, 290, 291, 323, 325, 327, 330, 363, 365], "ζ = 1/2*": [13, 14, 17, 28, 29, 34, 38, 39, 42, 44, 48, 55, 58, 60, 63, 69, 75, 79, 87, 88, 97, 105, 108, 111, 122, 124, 124, 136, 142, 146, 149, 154, 156, 163, 170, 170, 172, 174, 178, 179, 190, 195, 199, 203, 209, 209, 214, 224, 235, 246, 269, 278, 282, 289, 326, 329, 332, 334, 361, 363], "ζ = 1": [6, 23, 23, 26, 28, 29, 34, 39, 47, 48, 49, 54, 58, 66, 68, 73, 79, 81, 84, 88, 89, 102, 107, 116, 123, 130, 134, 140, 148, 149, 151, 160, 164, 164, 168, 169, 169, 175, 179, 183, 188, 193, 195, 203, 207, 213, 214, 216, 223, 242, 271, 272, 279, 288, 326, 333, 334, 342, 359, 360]}, "(0, 0, ζ)": {"ζ = 0": [0, 0, 0, 27, 27, 34, 37, 42, 43, 45, 47, 55, 58, 60, 63, 69, 71, 81, 84, 90, 95, 104, 109, 110, 112, 124, 126, 130, 135, 145, 145, 148, 155, 166, 169, 170, 170, 171, 173, 180, 194, 197, 197, 205, 205, 211, 218, 232, 240, 251, 270, 278, 290, 291, 323, 325, 327, 330, 363, 365], "ζ = 1/4*": [-1, 15, 19, 19, 33, 33, 36, 39, 42, 44, 48, 49, 57, 58, 69, 69, 74, 81, 83, 92, 98, 103, 103, 107, 113, 122, 124, 126, 131, 137, 144, 147, 160, 168, 171, 175, 176, 181, 181, 183, 194, 201, 203, 208, 208, 211, 217, 230, 235, 251, 271, 276, 283, 291, 323, 324, 327, 329, 364, 367], "ζ = 5/12*": [-19, -11, 24, 27, 31, 32, 35, 37, 44, 48, 48, 48, 54, 57, 71, 75, 76, 80, 85, 91, 92, 94, 105, 107, 114, 119, 124, 125, 131, 132, 139, 140, 166, 171, 172, 172, 177, 181, 191, 195, 200, 205, 209, 210, 211, 212, 218, 227, 240, 256, 258, 269, 284, 289, 323, 323, 327, 328, 366, 368], "ζ = 1/2": [-18, -18, 28, 28, 30, 30, 36, 36, 46, 46, 48, 48, 56, 56, 76, 76, 77, 77, 89, 89, 91, 91, 106, 106, 116, 116, 125, 125, 131, 131, 138, 138, 169, 169, 171, 171, 179, 179, 194, 194, 204, 204, 210, 210, 211, 211, 222, 222, 249, 249, 262, 262, 287, 287, 323, 323, 328, 328, 367, 367]}}, "density_of_states": {"bin_width_cm-1": 20, "percent_of_modes": [2, 10, 9, 6, 7, 6, 7, 6, 9, 7, 8, 3, 2, 4, 3, 0, 7, 0, 3], "percent_imaginary": 1.9}, "mean_frequency_cm-1": null, "zero_point_energy_meV_per_atom": null, "vibrational_entropy_J_per_K_mol_atoms": null, "isochoric_heat_capacity_J_per_K_mol_atoms": null}, "ground_state": {"method": "r²SCAN+rVV10", "program": "our DFT code", "energy_above_hull_meV_per_atom": 100, "magnetic_order": "none"}, "notes_on_the_results": {"notes": ["There are imaginary modes at 3 of the 6 wavevectors that were calculated. The lowest calculated mode is 23i cm⁻¹ at q = (1/2, 1/2, 1/2). It has 93% of its kinetic energy on Bi, and moves the atoms mostly along c. Bi moves furthest. So the crystal, as calculated, would probably distort at 0 K, unless zero-point motion prevents it. Heat can make such a structure stable, which harmonic phonons can't show.", "The sums over the modes don't count as values, since they need every mode to be real. With every imaginary mode, which is 1.9% of all, taken as a real one of the same size, the sums over the zone give a mean frequency of 153 cm⁻¹, a zero-point energy of 28.4 meV per atom, and at 298 K an entropy of 40.1 and a heat capacity of 23.5 J/(K·mol of atoms). The lowest gap in the spectrum runs from 291 to 322 cm⁻¹.", "The remaining notes are on the crystal's structure and ground state.", "Spin–orbit coupling takes the ground state's density of states at the Fermi level from 0.42 to 0.27 per eV per atom."]}, "run_times": {"this_property": ["Our DFT code, r²SCAN+rVV10 single point, 194 runs: from 23 s (20 atoms, 128 k-points) to 4.5 min (40 atoms, 128 k-points) on 16 vCPUs, summing to 6.6 h.", "phonopy, phonon spectrum and thermal properties from given force constants (20 atoms): 2 s on 4 vCPUs (AMD EPYC).", "phonopy, phonon density of states from given force constants (20 atoms): 2 s on 4 vCPUs (AMD EPYC).", "phonopy, phonon dispersion from given force constants (20 atoms): 1 s on 4 vCPUs (AMD EPYC).", "Together these used 105 vCPU-hours."]}}